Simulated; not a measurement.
{"series": "Core levels after adsorption of S on Si(100)", "what_changes": "how the surface is ended", "about": "These values are gathered from the members' own records, and the series may have further members that aren't given here. A pair of members is compared in the methods that have both. The methods disagree on it if two put it in opposite orders, each by more than any stated margin, and it's otherwise too close to tell if one is within that margin. Signs are counted likewise. A percentage is null where the mean size is within the margin. Agreement between methods doesn't show that they're right.", "quantities": [{"quantity": "S 2p3/2 binding energy from the clean face's vacuum level, in eV", "methods_and_checks": ["Plane-wave PAW DFT in VASP 6.6.1, as the difference of total energies with and without a core hole, corrected on a surface for the hole's periodic images. Each functional takes the same structure, which r²SCAN+rVV10 in our DFT code relaxed, mostly from a learned potential's proposal. Each element's binding energies are tied to one measured line, so the functionals' agreement on their size shows little, and it's their changes between members that test them. The runs have a frozen core, and on our test molecules r²SCAN's 2p shifts of Al, Si, P and S were on average 6 to 7% larger than all-electron PySCF's, by up to 0.6 eV, and some metals' were off by as large a share or more. A small shift whose initial- and final-state parts nearly cancel can be off by a larger one. A member with unlike atoms of an element gives the sort that its note names. Unless the quantity names an element, that atom can be of another element from one member to the next, as the one that binds comes first. Outside metals each face has its own zero, its vacuum level, so a change of binding energy between faces includes that of their potentials, and spectra wouldn't show it as it stands. Members can differ in their site and coverage, and their own records have the known errors."], "members": [{"member": "bare Si(100), with buckled dimers (p(2×2))", "note": "2p3/2 of S, bonded to 2 Si of the surface; its sort is unchecked against measurements", "r²SCAN": 166.6, "HSE06": 166.55, "PBEsol": 166.62}, {"member": "Si(100)-(2×1), with one Cl on each dimer atom", "note": "2p3/2 of S, bonded to 2 Si of the surface; its sort is unchecked against measurements", "r²SCAN": 167.45, "HSE06": 167.49, "PBEsol": 167.43}, {"member": "Si(100)-(2×1), with one H on each dimer atom", "note": "2p3/2 of S, bonded to 2 Si of the surface; its sort is unchecked against measurements", "r²SCAN": 166.56, "HSE06": 166.53, "PBEsol": 166.6}, {"member": "Si(100)-(2×1), with one OH and one H on each dimer, and every OH on the same side of the row", "note": "2p3/2 of S, bonded to 2 Si of the surface; its sort is unchecked against measurements", "r²SCAN": 166.25, "HSE06": 166.26, "PBEsol": 166.28}], "agreement": {"margin": 0.1, "all methods": {"on_each_member's_sign": {"agree": 4, "disagree": 0}, "on_each_pair's_order": {"agree": 5, "disagree": 0, "too_close_to_tell": 1}}, "HSE06 against r²SCAN": {"on_each_member's_sign": {"agree": 4, "disagree": 0}, "on_each_pair's_order": {"agree": 5, "disagree": 0, "too_close_to_tell": 1}, "mean_difference": -0.0075, "mean_absolute_difference_as_percent_of_the_mean_size": 0.0, "mean_absolute_difference_in_changes_between_members_as_percent_of_their_mean_size": 8.5}, "PBEsol against r²SCAN": {"on_each_member's_sign": {"agree": 4, "disagree": 0}, "on_each_pair's_order": {"agree": 5, "disagree": 0, "too_close_to_tell": 1}, "mean_difference": 0.0175, "mean_absolute_difference_as_percent_of_the_mean_size": 0.0, "mean_absolute_difference_in_changes_between_members_as_percent_of_their_mean_size": 5.2}}}, {"quantity": "shift from the substrate's own line, of a surface atom that the species has changed, in eV", "methods_and_checks": ["Plane-wave PAW DFT in VASP 6.6.1, as the difference of total energies with and without a core hole, corrected on a surface for the hole's periodic images. Each functional takes the same structure, which r²SCAN+rVV10 in our DFT code relaxed, mostly from a learned potential's proposal. Each element's binding energies are tied to one measured line, so the functionals' agreement on their size shows little, and it's their changes between members that test them. The runs have a frozen core, and on our test molecules r²SCAN's 2p shifts of Al, Si, P and S were on average 6 to 7% larger than all-electron PySCF's, by up to 0.6 eV, and some metals' were off by as large a share or more. A small shift whose initial- and final-state parts nearly cancel can be off by a larger one. A member with unlike atoms of an element gives the sort that its note names. Unless the quantity names an element, that atom can be of another element from one member to the next, as the one that binds comes first. Outside metals each face has its own zero, its vacuum level, so a change of binding energy between faces includes that of their potentials, and spectra wouldn't show it as it stands. Members can differ in their site and coverage, and their own records have the known errors."], "members": [{"member": "bare Si(100), with buckled dimers (p(2×2))", "note": "2p3/2 of surface Si bonded to 3 Si, and to S of the species; its sort is unchecked against measurements", "r²SCAN": 0.16, "HSE06": 0.15, "PBEsol": 0.15}, {"member": "Si(100)-(2×1), with one Cl on each dimer atom", "note": "2p3/2 of surface Si bonded to Cl and 2 Si, and to S of the species; its sort is unchecked against measurements", "r²SCAN": 1.31, "HSE06": 1.3, "PBEsol": 1.17}, {"member": "Si(100)-(2×1), with one H on each dimer atom", "note": "2p3/2 of surface Si bonded to H and 2 Si, and to S of the species; its sort is unchecked against measurements", "r²SCAN": 0.87, "HSE06": 0.85, "PBEsol": 0.76}, {"member": "Si(100)-(2×1), with one OH and one H on each dimer, and every OH on the same side of the row", "note": "2p3/2 of surface Si bonded to H and 2 Si, and to S of the species; its sort is unchecked against measurements", "r²SCAN": 0.89, "HSE06": 0.87, "PBEsol": 0.77}], "agreement": {"margin": 0.1, "all methods": {"on_each_member's_sign": {"agree": 4, "disagree": 0}, "on_each_pair's_order": {"agree": 5, "disagree": 0, "too_close_to_tell": 1}}, "HSE06 against r²SCAN": {"on_each_member's_sign": {"agree": 4, "disagree": 0}, "on_each_pair's_order": {"agree": 5, "disagree": 0, "too_close_to_tell": 1}, "mean_difference": -0.015, "mean_absolute_difference_as_percent_of_the_mean_size": 1.9, "mean_absolute_difference_in_changes_between_members_as_percent_of_their_mean_size": 1.2}, "PBEsol against r²SCAN": {"on_each_member's_sign": {"agree": 4, "disagree": 0}, "on_each_pair's_order": {"agree": 5, "disagree": 0, "too_close_to_tell": 1}, "mean_difference": -0.095, "mean_absolute_difference_as_percent_of_the_mean_size": 11.8, "mean_absolute_difference_in_changes_between_members_as_percent_of_their_mean_size": 11.5}}}]}